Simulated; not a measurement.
{"formula": "Ba6Sb2AsSe", "space_group": "P2_1/c", "property": "orbital make-up of the electronic states", "method": {"name": "r²SCAN+rVV10, with Löwdin's projections of the states", "program": "our DFT code", "known_error": "In our tests on 61 crystals, our DFT code and VASP agreed within 0.05 eV on a centre and 1 point on a share nine times in ten, but another choice of orbitals often changes a share by 10 to 60% of itself, and typically moves a centre by 0.1 eV, or by 0.3 for an early metal's d and 0.7 for a metal's p."}, "notes": ["Our DFT code projects the states on free atoms' orbitals, made orthogonal by Löwdin's method, and our own script averages over energy, so counts and shares are approximate.", "A shell's centre is the mean energy of the middle 80% of its filled states, over all its element's atoms, and its marks are the means around their 10% and 90% points. Its count includes its share of the bonds, so a formally empty shell has one too.", "Energies are from the Fermi level, and states are counted down to −17 eV. A shell may have gaps between its marks, so its centre is a mean and needn't be a level. Weight in a distant band can pull a mark far out, and the centre too.", "Densities of states are of both spins, and are converged to about 5%, except beside narrow peaks and in dips. Those at the Fermi level are averaged over about 0.1 eV, so beside a steep edge they take in its tail.", "The rest of the states lies in shells that aren't named, such as most elements' outer s, or in no orbital, as between the atoms. Most metals' empty p shells aren't projected on, so their neighbours' counts and shares take in part of that weight.", "The empty d shell of Ba is projected on for the shares, and not for the counts.", "The d shell of Ba is wide enough to take in part of the neighbours' states, so its weight at the Fermi level can be too high.", "These states are calculated without spin–orbit coupling, which would split Ba 5p, Sb 5p and Se 4p."], "caution": "The crystal's structure or ground state is in some doubt; see the notes after the results.", "values": {"filled_shells": {"Ba 5p": {"electrons_per_atom": 6.0, "centre_eV": -14.45, "lower_mark_eV": -14.8, "upper_mark_eV": -14.1}, "Sb 5s": {"electrons_per_atom": 1.8, "centre_eV": -8.75, "lower_mark_eV": -8.9, "upper_mark_eV": -8.7}, "Sb 5p": {"electrons_per_atom": 4.9, "centre_eV": -1.94, "lower_mark_eV": -2.6, "upper_mark_eV": -1.5}, "As 4s": {"electrons_per_atom": 1.8, "centre_eV": -9.86, "lower_mark_eV": -11.5, "upper_mark_eV": -9.8}, "As 4p": {"electrons_per_atom": 5.0, "centre_eV": -1.93, "lower_mark_eV": -3.1, "upper_mark_eV": -1.5}, "Se 4p": {"electrons_per_atom": 5.5, "centre_eV": -3.65, "lower_mark_eV": -3.8, "upper_mark_eV": -2.9}}, "states_at_the_fermi_level_per_eV_per_atom": 0.33, "mean_states_per_eV_per_atom_in_ranges_from_the_fermi_level": {"−1.5 to 0 eV": 0.17, "−0.3 to 0 eV": 0.3, "0 to 0.3 eV": 0.42, "0 to 1.5 eV": 0.84}, "shares_at_the_fermi_level_percent": {"Ba 5d": 71, "Sb 5p": 5, "As 4p": 2, "Se 4p": 1, "Sb 5s": 1, "the rest": 20}, "states_at_the_fermi_level_per_eV_per_atom_of_its_element": {"Ba 5d": 0.39, "Sb 5s": 0.01, "Sb 5p": 0.078, "As 4s": 0.008, "As 4p": 0.065, "Se 4p": 0.035}}, "structure": {"cell": {"a": 8.01, "b": 9.13, "c": 14.176, "beta": 123.99}, "sites": [["Ba", "4e", 0.1081, 0.0546, 0.2485], ["Ba", "4e", 0.2411, 0.6921, 0.0672], ["Ba", "4e", 0.3917, 0.1845, 0.0688], ["Sb", "4e", 0.2942, 0.0988, 0.7485], ["As", "2a", 0, 0, 0], ["Se", "2d", 0.5, 0, 0.5]], "relaxed_in": "r²SCAN+rVV10", "starting_structure": "a calculated one from the Alexandria database"}, "ground_state": {"method": "r²SCAN+rVV10", "program": "our DFT code", "energy_above_hull_meV_per_atom": 87, "magnetic_order": "ferromagnetic", "kind_of_order_is_decided_in_this_method": false}, "notes_on_the_results": {"notes": ["Within 1.5 eV of the Fermi level the density of states, per eV and atom and averaged over about 0.1 eV, is highest (1.35) at +0.60 eV. It stays above half of that from +0.38 to +1.23 eV. Unaveraged, it is under 0.002, as in a gap or a very light band, from about −1.33 to −0.63 eV.", "The remaining notes are on the crystal's structure and ground state.", "The magnetic order is undecided, since a rougher run with opposed spins, which are slight within the atomic spheres, ended near or below parallel spins and wasn't followed up. DFT often gives a metal weak moments that the real one lacks, so this one's may not be real."]}, "run_times": {"this_property": ["Our DFT code, r²SCAN+rVV10 single point with density of states, 2 runs (20 atoms, 60 k-points, 384-point k-mesh for the density of states, spin-polarised): 7.3 to 8.6 min each on 16 vCPUs (Intel Xeon).", "Of these, the runs added for the analysis of the shells (methods run: r²SCAN+rVV10) used 2.0 vCPU-hours.", "Of these, the runs added for the analysis of the Fermi level (methods run: r²SCAN+rVV10) used 2.3 vCPU-hours.", "A calculation may also rest on runs that weren't added for it."]}}